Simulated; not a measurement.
{"fragment": "Hf", "formula": "Hf", "face": "HfN(100)", "about": "Part of a network of reactions for the thermal atomic layer deposition of HfN on itself. The slab was cut from the crystal at rev-vdW-DF2's lattice (a = 4.529 Å), and is 6.9 Å thick, with its lowest 50% of atoms held and Hf and N outermost. In rev-vdW-DF2 it had the lowest surface energy of 6 endings with the film's own formula, of 6 low-index faces that aren't polar, each in its smallest cell. In rev-vdW-DF2's tests of this slab with Cl, CO and an adatom, a finer k-mesh than the energies' moved an energy of adsorption by up to 0.02 eV (1.1%), a wider cell (where the site was the same) by 0.01 eV (0.6%), and more held layers by 0.07 eV (3.0%), where the percentages are of those energies' mean size. Its low work function can bring the program's warning of density in the vacuum, but 7.5 Å more vacuum moved the energies of NH₃, NH₂ and Br by at most 0.001 eV (0.1% of their binding). Vibrations are taken on a rigid slab, so by the reduced mass the stretch of a bond to one of its N, other than H's, can be a quarter or more too low.", "method": "Plane-wave PAW DFT. rev-vdW-DF2 made the structures and vibrations, from starts that learned potentials proposed, and r²SCAN+rVV10, optB88-vdW and RPBE are single points on those structures. optB88-vdW is close kin to rev-vdW-DF2, so their agreement shows little, and RPBE has no dispersion, so it binds large fragments too weakly. A star marks what is adsorbed. Each fragment is alone in its cell on a clean face, where a film that grows is crowded and rough. Energies are electronic, with no zero-point energy unless they say so. The slab is Hf40N40, with its lowest 40 atoms held, in a cell of 1.03 nm² by 22.5 Å, with a dipole correction. Its k-mesh is 2×2 shifted for structures and 3×3 for energies, which are extrapolated from a Gaussian smearing of 0.2 eV. Each energy had a search for lower electronic states. rev-vdW-DF2's also tested for a magnet, and the other methods have spin only where it found one. Free molecules and solids were relaxed in rev-vdW-DF2 too, in cells and meshes of their own, and each method has one cutoff for them and the slab. Atoms count as bonded within 1.22 times the sum of their covalent radii plus 0.1 Å, and hollows of different stacking aren't told apart. Wavenumbers are with the slab held still, so by the reduced mass the stretch of a bond to one of its atoms is too low, by up to about half where that atom is much the lighter.", "search": "The learned potential PET-MAD relaxed 32 starts, which were made by docking it at random sites. Another learned potential relaxed 48 more starts. DFT relaxed 1 of the proposed structures.", "known_errors": ["Against 9 binding energies of H, O and small molecules on Ru, Rh and Ir, derived from measurements, the mean absolute error was 0.33 eV (29% of the mean size) in rev-vdW-DF2, 0.49 (43%) in r²SCAN+rVV10, 0.33 (29%) in optB88-vdW and 0.29 (25%) in RPBE. In rev-vdW-DF2, all of them were too strong. RPBE's error is mostly that of NH₃ and two alkanes, which it binds too weakly or not at all. In rev-vdW-DF2, 7 differences between them of over 0.2 eV (0.61 on average) were 25% off, and 100% had the right sign. So rev-vdW-DF2 missed our pass mark (0.2 eV and 25%, with differences under 50% off and 85% right in sign). Trends between faces are barely tested. No measured case had a halogen, a precursor or a large ligand, or was on Mo or a compound.", "A random 75 early fragments were searched again, about three times as hard and from another seed. In rev-vdW-DF2 that found a state over 0.1 eV lower (3% of a mean formation energy) in 6 of them, by at most 0.8 eV. The larger ones among them had had about 50 to 65 starts on PET-MAD, where later ones have 112."], "formation_energy_eV": {"reaction": "Hf(solid) → Hf*", "rev-vdW-DF2": 2.29, "r²SCAN+rVV10": 2.28, "optB88-vdW": 2.17, "RPBE": 2.42, "range": "0.25 eV, 11% of their mean size (0.12 eV without RPBE)", "signs": "agree"}, "in_rev-vdW-DF2": {"bonded": "Hf to 4 Hf and 1 N", "bonds_to_the_slab_Å": {"Hf1–N(s)": [2.07], "Hf1–Hf(s)": [3.08, 3.08, 3.08, 3.08]}, "bader_charge_e": 0.2, "work_function_eV": {"clean": 2.87, "with_it": 2.84}, "d_band_centre_of_the_bonded_atoms_when_clean_eV": 1.44, "moment_of_the_cell_μB": 1.18, "largest_move_of_a_slab_atom_Å": 0.1, "wavenumbers_cm-1": "65 65 144", "structure_Å": "Hf1 0.00 0.00 1.99; Hf(s) 1.03 2.06 -0.05; Hf(s) 2.06 -1.03 -0.05; Hf(s) -2.06 1.03 -0.05; Hf(s) -1.03 -2.06 -0.05; N(s) 0.00 0.00 -0.08"}, "run_times": ["a search for a fragment's poses with the learned potential PET-MAD (81 atoms): 47 s on 16 vCPUs (AMD EPYC).", "relaxations with a learned potential, and not DFT (81 atoms): 3 s on one shared H100.", "rev-vdW-DF2 relaxation of a slab, 2 runs (80 to 81 atoms): 41 to 279 s each on 16 vCPUs (AMD EPYC).", "rev-vdW-DF2 single point on a slab, with a search for lower electronic states, 3 runs (80 to 81 atoms): 29 to 1,765 s each on 16 vCPUs (AMD EPYC, Intel Xeon).", "r²SCAN+rVV10 single point on a slab, with a search for lower electronic states, 2 runs (80 to 81 atoms): 399 to 1,376 s each on 16 vCPUs (Intel Xeon).", "optB88-vdW single point on a slab, with a search for lower electronic states, 2 runs (80 to 81 atoms): 164 to 1,139 s each on 16 vCPUs (AMD EPYC, Intel Xeon).", "RPBE single point on a slab, with a search for lower electronic states, 2 runs (80 to 81 atoms): 51 to 484 s each on 16 vCPUs (AMD EPYC).", "rev-vdW-DF2 force constants of an adsorbate by finite differences in the DFT code (81 atoms): 423 s on 16 vCPUs (AMD EPYC)."]}